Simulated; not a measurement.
{"material": "amorphous SiO₂/largely crystalline HfO₂ with an oxide layer of V", "family": "dipole layers between amorphous silica and largely crystalline hafnia", "design": {"dopant": "V", "codopant": null, "share": 50}, "added_cations_1e14_per_cm2": {"V": 7.26}, "method": "Learned potentials made this structure. NEP89 quenched the two films, and PET-MAD relaxed them, and then, with every mass set to 25 u, melted the middle of the stack at 5000 K, held it at 3200 K for 4.5 ps, cooled it to 1400 K in 9 ps and then to 100 K, and relaxed it. r²SCAN at 500 eV (PAW, Γ point, dipole correction) then relaxed it for up to 12 steps, towards 0.12 eV/Å. Atoms tagged 0 stayed where the potentials put them, and those tagged 2 moved as one body. The undoped stacks' and crystalline oxides' values were calculated beforehand in the DFT code, with the same PAW files. A threshold shift is the vacuum step of a blank, which is the same stack with a layer of HfO₂, less this stack's.", "check_against_measurements": "This method missed its check: for six elements, differences between mean shifts were 0.32 V off, where 0.25 was allowed and predicting no change gives 0.44. That supports a large change's direction, and not its size. The other quantities are unchecked. No measured shift was compared for V.", "limits": "There is no silicon channel, gate metal or fixed charge, and the layer was put at the interface by hand. The potentials have no explicit long-range electrostatics. PET-MAD's energies favour large dipoles more than r²SCAN's do, so it probably exaggerates differences between layers. The slab's free faces can set its gap. The melt's height is fixed by an assumed volume for each oxide, which the added thickness mostly repeats.", "note": "This is one small glass. Its step scatters from glass to glass by 0.6 to 1.2 V, depending on the layer, so only the mean of many is a prediction. A state's shares are as the DFT code divides it among the atoms, and another division would give other shares.", "zero_of_the_shifts": "The blank only adds HfO₂ to HfO₂, which should shift nothing, yet its vacuum step lies 0.26 ± 0.05 V from that of the stack with no layer, for an unknown cause. So the zero of these shifts is unsure by about that much, and those from the blank were mostly more negative than the measured ones.", "threshold_shift_of_all_cells_V": {"mean": -0.254, "standard_error": 0.067, "cells": 125, "mean_from_the_stack_with_no_layer": 0.003}, "r2SCAN": {"vacuum_step_hafnia_less_silica_eV": -0.506, "slab_gap_eV": 1.425, "highest_filled_state_shares": {"Si": 0.0, "O": 0.96, "Hf": 0.04, "V": 0.0}, "lowest_empty_state_shares": {"Si": 0.0, "O": 0.23, "Hf": 0.02, "V": 0.75}, "threshold_shift_V": -0.345, "largest_force_left_eV_per_angstrom": 0.28, "dopants": {"V": {"effective_coordination_number": 3.89, "oxygen_bond_angstrom": 1.714, "share_of_its_oxygens_on_Si": 0.13, "share_of_its_oxygens_on_Hf": 0.67}}, "Si_O_Si_bridges": 46, "oxygens_on_one_Si": 4, "O_O_bonds": 0}, "structure_from_the_learned_potentials": {"cell_angstrom": [10.5, 10.5, 30.0], "elements": "Si O Si O O O O O O Si O O O O Si Si O Si O Si O O O O Si O Si Si O O Si O O Si Si Si O O O Si O Si O O O Si Si Si Si O O O O O O O O O O O Si Si O O Si O O Si O O O O O O O Hf Hf O O Hf O O O Hf O O Hf O Hf O O Hf O Hf O O Hf Hf O O Hf O O Hf O O O O Hf Hf Hf O O O O O Hf O Hf O O O O O O O O Hf Hf O O O Hf Hf Hf O O O O O O Hf Hf O V O O V O O V O O O O O O O V V O O O O O V V O O V O O", "tags": "0001010000110101000111100111100111110110010100100001100100011101111000111121211111212121212121111122121121212222111221222221121112212212122212221111111111111111111111111111", "positions_angstrom": [[9.522, 5.212, 6.411], [1.116, 10.161, 7.622], [8.882, 2.516, 6.404], [1.313, 9.945, 11.676], [2.77, 6.05, 5.579], [8.227, 2.981, 12.532], [8.828, 3.955, 5.627], [6.67, 3.954, 8.977], [2.35, 8.626, 5.696], [1.227, 9.735, 6.032], [0.333, 7.694, 12.743], [8.759, 5.603, 12.416], [7.623, 1.512, 6.137], [4.751, 8.242, 10.09], [9.323, 7.994, 6.351], [3.367, 4.433, 9.148], [2.025, 3.406, 5.316], [4.542, 7.228, 8.862], [2.175, 1.933, 7.367], [2.527, 0.446, 11.241], [8.381, 1.118, 10.617], [0.702, 1.881, 9.438], [2.162, 1.989, 11.576], [5.944, 7.46, 8.043], [6.15, 8.318, 6.663], [3.808, 10.439, 12.084], [8.237, 6.087, 10.971], [10.158, 8.066, 9.43], [2.737, 0.333, 9.606], [8.635, 5.38, 7.779], [1.447, 2.0, 5.91], [7.134, 9.318, 10.463], [6.138, 2.294, 10.93], [6.076, 8.224, 11.04], [9.404, 4.093, 12.449], [1.226, 2.912, 10.612], [1.71, 0.561, 5.189], [4.234, 3.107, 9.424], [0.37, 5.814, 20.348], [3.375, 7.465, 6.147], [9.518, 6.581, 5.568], [7.434, 1.795, 11.761], [7.717, 8.217, 6.243], [4.222, 5.765, 9.5], [3.365, 7.484, 7.772], [2.111, 4.739, 6.292], [3.934, 8.985, 12.84], [8.258, 4.146, 8.754], [6.875, 0.624, 7.303], [3.033, 4.495, 7.588], [9.944, 7.774, 7.857], [5.476, 8.519, 12.526], [0.026, 3.545, 11.444], [5.924, 9.937, 6.756], [8.842, 2.826, 8.002], [9.744, 9.574, 9.819], [4.935, 7.755, 5.692], [0.576, 4.932, 6.791], [10.242, 9.147, 5.662], [1.1, 7.802, 10.137], [8.288, 10.246, 9.77], [5.771, 2.687, 9.406], [5.98, 1.523, 8.296], [9.13, 7.154, 10.232], [1.404, 8.317, 11.667], [8.594, 4.657, 10.233], [3.75, 0.616, 15.922], [1.67, 0.915, 8.519], [10.326, 1.927, 6.032], [8.086, 10.448, 8.148], [2.019, 4.2, 10.011], [2.902, 7.927, 12.12], [10.373, 3.349, 19.245], [8.152, 8.083, 19.041], [1.469, 4.692, 24.807], [1.488, 3.458, 17.97], [8.474, 6.137, 23.276], [5.561, 6.987, 18.802], [6.724, 1.293, 18.99], [7.498, 2.562, 17.386], [8.593, 3.453, 21.098], [1.461, 1.609, 21.184], [6.717, 2.301, 22.801], [9.09, 4.93, 19.807], [1.462, 2.248, 24.744], [5.14, 1.162, 21.106], [3.218, 3.544, 24.383], [3.102, 0.158, 20.074], [6.719, 3.551, 24.387], [1.058, 8.213, 18.921], [4.972, 9.942, 24.803], [10.282, 0.374, 16.334], [10.216, 7.544, 22.786], [3.361, 2.182, 20.692], [8.376, 3.523, 15.859], [6.413, 9.429, 20.307], [6.779, 2.574, 20.684], [10.086, 1.929, 20.669], [6.722, 10.271, 22.99], [8.475, 9.949, 24.801], [6.712, 7.482, 20.619], [3.222, 5.015, 22.991], [6.082, 9.756, 15.024], [8.299, 10.18, 19.126], [10.218, 10.27, 22.98], [8.224, 6.226, 21.06], [3.217, 2.294, 22.795], [10.259, 0.052, 19.689], [4.972, 0.885, 23.281], [10.222, 8.798, 24.369], [1.47, 0.882, 23.268], [10.211, 2.298, 22.789], [2.91, 6.646, 20.237], [1.579, 9.704, 16.58], [3.635, 9.536, 17.991], [8.47, 2.256, 24.753], [4.972, 6.133, 23.28], [3.421, 9.037, 14.374], [3.223, 8.796, 24.373], [6.732, 7.549, 22.794], [3.225, 7.542, 22.791], [3.224, 10.267, 22.983], [4.966, 4.694, 24.811], [8.91, 1.209, 17.727], [4.552, 7.9, 16.35], [1.471, 7.501, 24.739], [5.039, 3.657, 20.639], [1.696, 10.107, 18.749], [4.292, 5.274, 19.638], [8.482, 7.505, 24.752], [6.721, 5.021, 22.998], [5.804, 2.389, 16.323], [8.47, 0.889, 23.275], [1.471, 6.128, 23.272], [5.018, 10.494, 19.252], [4.965, 2.251, 24.757], [7.477, 3.865, 18.877], [4.977, 7.502, 24.75], [8.471, 4.699, 24.808], [10.221, 5.015, 22.987], [5.243, 6.233, 21.149], [6.727, 8.799, 24.379], [10.217, 3.545, 24.379], [1.473, 9.942, 24.794], [7.381, 10.181, 14.222], [0.03, 9.669, 14.585], [6.952, 0.724, 12.854], [8.864, 7.527, 17.335], [6.275, 9.563, 17.757], [7.302, 7.239, 16.592], [10.002, 3.56, 15.356], [2.928, 3.223, 16.481], [9.738, 7.338, 15.625], [9.383, 9.272, 17.362], [6.754, 6.728, 11.037], [9.373, 6.088, 18.02], [10.238, 4.305, 13.835], [8.294, 0.92, 21.01], [9.88, 8.23, 14.146], [3.302, 9.615, 16.093], [8.404, 0.505, 15.283], [8.279, 8.669, 13.662], [4.876, 4.416, 17.848], [4.186, 1.866, 18.565], [0.327, 4.347, 16.564], [4.423, 2.92, 17.189], [1.495, 6.599, 19.328], [1.938, 5.605, 18.03], [2.688, 3.778, 19.624], [5.849, 7.956, 17.336], [1.165, 1.393, 17.804], [0.173, 2.016, 15.239]]}, "structure_after_r2SCAN": {"cell_angstrom": [10.5, 10.5, 30.0], "elements": "Si O Si O O O O O O Si O O O O Si Si O Si O Si O O O O Si O Si Si O O Si O O Si Si Si O O O Si O Si O O O Si Si Si Si O O O O O O O O O O O Si Si O O Si O O Si O O O O O O O Hf Hf O O Hf O O O Hf O O Hf O Hf O O Hf O Hf O O Hf Hf O O Hf O O Hf O O O O Hf Hf Hf O O O O O Hf O Hf O O O O O O O O Hf Hf O O O Hf Hf Hf O O O O O O Hf Hf O V O O V O O V O O O O O O O V V O O O O O V V O O V O O", "tags": "0001010000110101000111100111100111110110010100100001100100011101111000111121211111212121212121111122121121212222111221222221121112212212122212221111111111111111111111111111", "positions_angstrom": [[9.522, 5.212, 6.411], [1.116, 10.161, 7.622], [8.882, 2.516, 6.404], [1.387, 9.935, 11.657], [2.77, 6.05, 5.579], [8.271, 2.992, 12.535], [8.828, 3.955, 5.627], [6.67, 3.954, 8.977], [2.35, 8.626, 5.696], [1.227, 9.735, 6.032], [0.447, 7.668, 12.689], [8.904, 5.565, 12.438], [7.623, 1.512, 6.137], [4.818, 8.217, 10.098], [9.323, 7.994, 6.351], [3.387, 4.421, 9.146], [2.025, 3.406, 5.316], [4.542, 7.228, 8.862], [2.175, 1.933, 7.367], [2.602, 0.437, 11.23], [8.448, 1.101, 10.615], [0.717, 1.872, 9.45], [2.231, 1.979, 11.566], [5.944, 7.46, 8.043], [6.15, 8.318, 6.663], [3.876, 10.418, 12.083], [8.352, 6.048, 10.998], [10.222, 8.053, 9.423], [2.772, 0.342, 9.587], [8.635, 5.38, 7.779], [1.447, 2.0, 5.91], [7.206, 9.292, 10.435], [6.204, 2.231, 10.946], [6.17, 8.187, 11.016], [9.501, 4.042, 12.525], [1.268, 2.892, 10.62], [1.71, 0.561, 5.189], [4.266, 3.109, 9.452], [0.872, 5.461, 20.168], [3.375, 7.465, 6.147], [9.518, 6.581, 5.568], [7.524, 1.769, 11.781], [7.717, 8.217, 6.243], [4.228, 5.765, 9.495], [3.365, 7.484, 7.772], [2.111, 4.739, 6.292], [4.062, 8.948, 12.81], [8.258, 4.146, 8.754], [6.875, 0.624, 7.303], [3.033, 4.495, 7.588], [9.944, 7.774, 7.857], [5.6, 8.508, 12.496], [0.072, 3.503, 11.464], [5.924, 9.937, 6.756], [8.842, 2.826, 8.002], [9.798, 9.561, 9.803], [4.935, 7.755, 5.692], [0.576, 4.932, 6.791], [10.242, 9.147, 5.662], [1.193, 7.817, 10.086], [8.345, 10.236, 9.756], [5.8, 2.67, 9.432], [5.98, 1.523, 8.296], [9.257, 7.112, 10.268], [1.508, 8.311, 11.621], [8.637, 4.633, 10.224], [4.13, 0.37, 15.989], [1.67, 0.915, 8.519], [10.326, 1.927, 6.032], [8.086, 10.448, 8.148], [2.041, 4.188, 10.01], [3.0, 7.922, 12.087], [10.987, 3.035, 19.178], [8.753, 7.715, 19.007], [2.15, 4.339, 24.767], [2.114, 3.201, 17.943], [9.155, 5.784, 23.237], [6.018, 6.655, 18.78], [7.342, 0.854, 18.928], [8.075, 2.054, 17.28], [9.24, 3.105, 21.053], [2.107, 1.241, 21.105], [7.398, 1.948, 22.761], [9.61, 4.523, 19.666], [2.143, 1.895, 24.704], [5.82, 0.798, 21.064], [3.898, 3.191, 24.343], [3.783, -0.244, 20.108], [7.4, 3.198, 24.347], [1.762, 7.872, 18.976], [5.653, 9.589, 24.763], [10.891, 0.158, 16.485], [10.896, 7.191, 22.746], [4.02, 1.806, 20.663], [8.998, 3.404, 16.141], [7.062, 9.047, 20.278], [7.41, 2.208, 20.626], [10.733, 1.604, 20.607], [7.403, 9.918, 22.95], [9.155, 9.596, 24.761], [7.316, 7.095, 20.609], [3.903, 4.662, 22.951], [6.341, 9.767, 15.067], [8.934, 9.824, 19.156], [10.899, 9.917, 22.94], [8.822, 5.835, 20.959], [3.897, 1.941, 22.755], [10.909, -0.359, 19.727], [5.653, 0.532, 23.241], [10.902, 8.444, 24.329], [2.15, 0.529, 23.228], [10.891, 1.945, 22.75], [3.405, 6.165, 20.467], [2.056, 9.378, 16.677], [4.226, 9.182, 17.961], [9.151, 1.903, 24.713], [5.653, 5.78, 23.24], [3.696, 8.89, 14.374], [3.904, 8.443, 24.333], [7.413, 7.196, 22.755], [3.906, 7.189, 22.751], [3.904, 9.914, 22.943], [5.647, 4.341, 24.771], [9.616, 0.939, 17.922], [5.043, 7.597, 16.215], [2.152, 7.148, 24.699], [5.658, 3.292, 20.582], [2.309, 9.788, 18.844], [4.827, 4.917, 19.635], [9.162, 7.152, 24.712], [7.402, 4.668, 22.958], [6.337, 2.071, 16.24], [9.15, 0.536, 23.235], [2.152, 5.775, 23.233], [5.653, 10.099, 19.232], [5.645, 1.898, 24.717], [8.044, 3.377, 18.834], [5.658, 7.148, 24.71], [9.152, 4.346, 24.768], [10.901, 4.662, 22.947], [5.862, 5.86, 21.116], [7.408, 8.446, 24.339], [10.898, 3.192, 24.339], [2.153, 9.589, 24.754], [7.674, 10.262, 14.392], [0.41, 9.601, 14.65], [7.214, 0.699, 12.945], [9.325, 7.225, 17.319], [6.811, 9.159, 17.684], [7.766, 6.887, 16.593], [10.527, 3.426, 15.442], [3.51, 2.895, 16.477], [10.148, 7.181, 15.531], [9.866, 9.014, 17.335], [6.871, 6.705, 11.047], [9.881, 5.759, 17.876], [10.381, 4.151, 13.887], [8.945, 0.586, 20.967], [10.158, 8.21, 14.179], [3.77, 9.343, 16.131], [8.625, 0.582, 15.59], [8.537, 8.753, 13.857], [5.475, 4.053, 17.863], [4.834, 1.482, 18.54], [1.046, 4.204, 16.505], [5.01, 2.578, 17.179], [2.131, 6.248, 19.372], [2.8, 5.297, 18.107], [3.283, 3.374, 19.616], [6.283, 7.586, 17.287], [1.809, 1.094, 17.872], [0.598, 1.835, 15.354]]}, "run_times": ["melt and quench of 2 cells with the learned potential PET-MAD, 64 runs (172 atoms): 2,081 to 5,936 s each on 4 vCPUs (AMD EPYC, Intel Xeon).", "r²SCAN relaxation, 128 runs (172 atoms): 104 to 733 s each on 16 vCPUs (AMD EPYC, Intel Xeon).", "HSE06 single point, 4 runs (172 atoms): 557 to 805 s each on 16 vCPUs (AMD EPYC)."]}